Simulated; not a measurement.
{"formula": "Ca3Rh4Al12", "space_group": "P6_3/mmc", "property": "optical response and colour of a metal", "method": {"name": "r²SCAN", "program": "dft", "known_error": "In our tests on 21 metals, its reflectance near 633 nm missed the measured one by 4 percentage points in the median, but by 19 to 28 in copper, TiN and AuAl₂, and in an earlier test by 38 in VN."}, "notes": ["The spectrum is that of independent particles, without local fields or spin–orbit coupling. The free electrons' damping isn't calculated, but taken as 0.1 eV. The transitions between bands are smeared by 0.1 eV, and their lifetimes, which would smooth peaks and dips, are left out.", "A reflectance is a flat surface's at normal incidence, and the colour is that of its mirror reflection in daylight. They and ε are means over polarisations. The film is free-standing and has that mean ε, and the sunlight is AM1.5G. The sphere is far smaller than the wavelength, and a value for a range is a mean over photon energy. The dip is the lowest clear local minimum from 390 to 750 nm, and its place is only rough.", "The lowest plasmon is taken as the first energy at which ε₁ rises through zero with an ε₂ under 2, or under 5 if that zero is sharp. The strongest peak of energy loss can lie far higher. Over 8 eV ε₁ often grazes zero, so the plasmon can be many eV wide, and another zero could have counted. Its energy hasn't been tested against measurement."], "values": {"unscreened_plasma_energy_of_free_electrons_eV": 2.22, "least_unscreened_plasma_energy_over_polarisations_eV": 1.74, "polarisation_of_plasmon_and_onset": "across c", "lowest_plasmon_eV": 16.13, "interband_onset_eV": null, "reflectance_percent": {"450 nm": 52, "550 nm": 47, "633 nm": 43, "650 nm": 44}, "permittivity_at_633_nm": {"ε1": 7.8, "ε2": 14}, "dip_in_reflectance": {"wavelength_nm": 620, "reflectance_percent": 43}, "interband_ε2": {"0.5 eV": 47, "0.75 eV": 45, "1 eV": 32, "1.25 eV": 22, "1.5 eV": 17, "2 eV": 14, "3 eV": 19, "5 eV": 9.4}, "colour_CIELAB": {"L*": 74, "a*": -2, "b*": -5, "C*": 5}, "sunlight_absorbed_by_an_opaque_piece_percent": 48, "daylight_through_a_10_nm_film_percent": 24, "width_of_hyperbolic_range_eV": 0.0, "absorption_of_a_small_sphere_in_water_um2_per_um3": {"400 to 700 nm": 11, "700 to 1350 nm": 6.2}, "mean_interband_ε2_from_800_to_2500_nm": 33}, "structure": {"cell": {"a": 8.819, "c": 9.505}, "sites": [["Ca", "6h", 0.1938, 0.3876, 0.25], ["Rh", "2a", 0, 0, 0], ["Rh", "6g", 0.5, 0, 0], ["Al", "2b", 0, 0, 0.25], ["Al", "4f", "1/3", "2/3", -0.0023], ["Al", "6h", 0.5612, 0.1224, 0.25], ["Al", "12k", 0.1619, 0.3238, 0.5793]], "relaxed_in": "r²SCAN", "starting_structure": "a measured one from the Crystallography Open Database"}, "ground_state": {"method": "r²SCAN", "program": "dft", "energy_above_hull_meV_per_atom": 0, "magnetic_order": "none"}, "notes_on_the_results": {"notes": ["The free electrons' plasma energy is 2.22 eV (2.4 across c and 1.7 along c). The plasmon is given for light polarised across c, where the crystal conducts best. That polarisation's ε₁ first rises through zero at 0.43 eV, but with an ε₂ of 66 that is too damped to count as a plasmon. The lowest zero that is sharp, or has little loss, is the plasmon at 16.13 eV.", "Up to 8 eV, the mean ε₂ of the transitions between bands has a local peak of 21 at 2.5 eV. For light polarised across c, the ε₂ of the transitions between bands is already over 1 at 0.3 eV, the lowest energy that is looked at, so no onset is given. A clear window, in which it stays under 1 just above the plasmon, is looked for only where the plasmon lies under 5 eV.", "At 633 nm, depending on the polarisation, it reflects 42% across c and 45% along c, a contrast of 3 points.", "The absorption of a small sphere of it in water has no strong, clear peak between 0.5 and 5 eV, but rises to 55 μm² per μm³ by 5 eV. The sphere's plasmon needs ε₁ near −3.5 and a small ε₂.", "From 0.65 eV to 1.40 eV, ε₁ is negative for one polarisation and positive for another, and that is the widest of several such stretches. But to count as hyperbolic it has to be larger in size than ε₂ in both, and no such range is 0.05 eV wide. Within that stretch it comes nearest at 1.12 eV, where ε is −8.9 + 27i across c and 14 + 31i along c."]}, "run_times": {"this_property": ["r²SCAN single point with independent-particle optics (38 atoms, 5×5×5 k-mesh, 259 empty bands): 23 min on 16 vCPUs (AMD EPYC)."]}}